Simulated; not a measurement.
{"formula": "Y2CoCu", "space_group": "Amm2", "property": "magnetic ordering temperature, exchange couplings and magnons", "method": {"name": "r²SCAN linear response, with a classical Monte Carlo", "program": "The DFT code and UppASD 6.0.2"}, "notes": ["The spins are turned slightly, with all the electrons free to relax, and the energy is mapped on E = −Σ J e·e over pairs of unit vectors, so a positive J favours parallel spins.", "The model leaves out anisotropy, which can hold a collinear order against a small gain.", "The Curie–Weiss temperature is much rougher than an ordering temperature, and can have the wrong sign where couplings compete.", "A coupling's neighbours are the number of such pairs that an atom of its first site has, on average.", "An element's sites are numbered as they come in the structure.", "The remaining notes are on the crystal's structure and ground state.", "r²SCAN puts the magnetic metals Cr, Fe and Co too low in energy beside many of their compounds, so one that has been made can seem unstable, most of all where that element is among its competing phases.", "r²SCAN can give a metal moments that are too large, or that the real one lacks, and can choose the wrong order."], "caution": "Some of these results are doubtful; see the notes after them.", "values": {"curie_temperature_K": null, "mean_field_temperature_K": null, "curie_weiss_temperature_K": 384, "model_keeps_the_order": false, "magnon_bandwidth_meV": null, "mean_spins_by_hirshfeld_partitioning_μB": {"Co": 1.25}, "chief_couplings": [{"pair": "Co–Co", "distance_Å": 3.74, "neighbours": 2, "J_meV": 40.1}, {"pair": "Co–Co", "distance_Å": 4.38, "neighbours": 2, "J_meV": 7.1}, {"pair": "Co–Co", "distance_Å": 5.46, "neighbours": 4, "J_meV": 1.2}, {"pair": "Co–Co", "distance_Å": 5.76, "neighbours": 4, "J_meV": -2.7}, {"pair": "Co–Co", "distance_Å": 7.48, "neighbours": 2, "J_meV": 3.1}]}, "structure": {"cell": {"a": 4.377, "b": 3.742, "c": 10.253}, "sites": [["Y", "2a", 0, 0, 0], ["Y", "2b", 0.5, 0, 0.2813], ["Co", "2a", 0, 0, 0.7096], ["Cu", "2b", 0.5, 0, 0.5742]], "relaxed_in": "r²SCAN", "starting_structure": "a calculated one from the Alexandria database"}, "ground_state": {"method": "r²SCAN", "program": "dft", "energy_above_hull_meV_per_atom": 54, "magnetic_order": "ferromagnetic", "kind_of_order_is_decided_in_this_method": false}, "notes_on_the_results": {"notes": ["In this calculation it is a metal. The moments on Y1 (0.28 μB) and Y2 (0.30 μB) count as induced, and not as spins. Induced moments are by Hirshfeld's partitioning. The spins of Co are given the atoms' own moments, by Hirshfeld's partitioning, since the DFT code's figure for the moment that turns with each is much smaller, or of the other sign. The magnons depend on that choice, and are rough.", "All of one atom's couplings add up to: Co +99.4 meV. The model fades them out between 12 and 24 Å, and each sum is of the faded ones, though the chief couplings are given whole.", "Cooled in UppASD, the model ends in another collinear order, 1.4 meV per spin below this order. That gain is 2.8% of the cooled state's energy. In that state the Co–Co pairs at 5.46 Å that are parallel in this order have a mean cosine of −1.00, and the Co–Co pairs at 8.77 Å that are parallel in this order have a mean cosine of −1.00.", "In a classical Monte Carlo (UppASD) the cooled state orders at 213 K, against 395 K in mean field. Since that state isn't the collinear order that was calculated, neither of its temperatures is given as a value. Couplings from small turns may not hold so far from the calculated order, so they suggest only that turning some spins would lower it.", "The response is on a k-mesh of 1,296 points, with a smearing of 0.1 eV.", "A metal's distant couplings converge slowly. In our test on 142 metals of up to 16 atoms, by the force theorem, a k-mesh 1.5 times as fine, with the couplings faded out by 36 Å, changed the mean-field temperature by a median 1%. It changed those stiffnesses and magnon speeds that we would give as values by a median 3%, and one in ten by over 14%, and it reversed the order's stability against small turns in 9 of the metals.", "The remaining notes are on the crystal's structure and ground state.", "The magnetic order is undecided, since the lowest states are too close to rank with confidence."]}, "run_times": {"this_property": ["r²SCAN single point (4 atoms, 162 k-points, spin-polarised, light settings): 15 s on 4 vCPUs (Intel Xeon).", "r²SCAN single point with exchange couplings (4 atoms, 1,296 k-points, spin-polarised): 7.0 min on 8 vCPUs (Intel Xeon).", "UppASD, classical Heisenberg Monte Carlo temperature scan with the model's ground state (1 spin and 343 couplings per cell, supercells of some thousands of spins): 6.5 min on 2 vCPUs (AMD EPYC).", "Together these used 70 vCPU-minutes."]}}